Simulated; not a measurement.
{"formula": "NaLiSbCl6", "space_group": "P-31c", "property": "a calculation that gave no result", "of": {"calculation": "a fit to the energies of spin orders", "settings": {"transition": "Curie"}}, "method": {"name": "a fit to the energies of spin orders, for the crystal as relaxed in r²SCAN+rVV10", "program": "The DFT code for the ground state"}, "notes": ["The remaining notes are on the crystal's structure and ground state.", "r²SCAN+rVV10 can choose the wrong magnetic order, or give one to a crystal that really has none."], "caution": "The crystal's structure or ground state is in some doubt; see the notes after the results.", "structure": {"cell": {"a": 6.449, "c": 12.102}, "sites": [["Na", "2b", 0, 0, 0], ["Li", "2c", "1/3", "2/3", 0.25], ["Sb", "2d", "2/3", "1/3", 0.25], ["Cl", "12i", 0.0015, 0.3566, 0.6312]], "relaxed_in": "r²SCAN+rVV10", "starting_structure": "a calculated one from the Alexandria database"}, "ground_state": {"method": "r²SCAN+rVV10", "program": "dft", "energy_above_hull_meV_per_atom": 48, "magnetic_order": "ferromagnetic", "kind_of_order_is_decided_in_this_method": false}, "notes_on_the_results": {"notes": ["The calculation in r²SCAN+rVV10 gave no ordering temperature. The couplings were to be fitted to the energies of collinear orders. 12 runs were made, in cells of up to 36 atoms, of which 10 are left out, for moments that changed their sizes or directions. The k-meshes have 24 to 48 points. That leaves too few to fix the couplings, so there are no values. Spins that turn over or change size with their order don't follow a Heisenberg model.", "The remaining notes are on the crystal's structure and ground state.", "The magnetic order is undecided, since the lowest states are too close to rank with confidence.", "The gap depends on the order: in r²SCAN+rVV10 and on the same k-points, another state, with opposed spins and no net moment, has a gap that is 0.06 eV wider.", "In r²SCAN+rVV10, a gap as narrow as this crystal's is often half the real one, or less.", "By the formula's charges, its Sb has a partly filled s shell, so in the real crystal those ions may split into two valences, and have no moments. In our tests the lowest forms of BaBiO₃, SrBiO₃ and BiO₂ had two Bi sites and no moments."]}, "run_times": {"this_calculation": ["r²SCAN+rVV10 single point, 12 runs (spin-polarised): from 7 s to 23 s (both of those: 18 atoms, 48 k-points) on 16 vCPUs (Intel Xeon), summing to 3.3 min."]}}